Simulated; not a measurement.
{"property": "binding of a point defect to a dislocation", "host": "C", "host_structure": "diamond-cubic", "dislocation": "Lomer edge dislocation", "burgers_vector": "1/2⟨110⟩, 2.52 Å long", "line": "⟨110⟩", "glide_plane": "{001}", "form": "5/7 ring (rings as seen along the line)", "defect": "Ge in place of C", "series": ["Substitutes for C, and its vacancy, at the Lomer edge dislocation in diamond, by defect", "Ge in place of C at the dislocations of diamond, by dislocation", "Substitutional Ge at the Lomer edge dislocation in diamond-cubic elements, by host"], "definition": "The defect's energy in the perfect crystal less that at its best place found at the core, each over the same cell without it, so that a positive value means attraction. The defect is defined by the atoms added and removed, and may take any shape. The main value has the Fermi level at the middle of each method's own gap, and on each side the charge that HSE06 makes stable there, among those found. The cores' own bands keep their filling.", "cell": "A periodic cell of 560 atoms, 10.1 Å long along the line, has two straight dislocations of opposite sign. Each lies 12 Å from the nearest other, and the cell was strained to cancel its mean stress, except along the line. One dislocation takes the defect.", "method": "Plane-wave PAW DFT in our DFT code, at 0 K, with no vibrations or spin–orbit coupling. Every run has a cutoff of 330 eV (the middle of its fade, and below the program's default for many elements) and Gaussian smearing of 0.01 eV. r²SCAN relaxed the structures, at its own lattice. The values in HSE06 and a dielectric-dependent r²SCAN hybrid (17.3% exact exchange, which is 1/ε∞ in r²SCAN) are single points on those. Each supercell's energy follows our DFT code's search for lower electronic states, magnetic ones included. The reference is a perfect supercell of 576 atoms with the same length along the line. Forces are under 0.02 eV/Å, at the k-point (¼, ¼, ¼). Charged cells have Kumagai and Oba's correction, with r²SCAN's static permittivity (a mean of 5.8), and the two cells are aligned by the potential at the atoms farthest from the cores. A charge counts only where our own test finds its carriers bound to the defect, and not spread through the cell or along a core. A carrier that only a hybrid's own relaxation would trap is missed.", "search": "At the core the learned potential PET-MAD made 57 relaxations, from unlike sites and from random leaps. At each charge of the main search another learned potential relaxed 36 starts. DFT relaxed 3 structures: the lowest of those and some sites picked for their strain or bonding. The perfect crystal was searched likewise, with 3 in DFT.", "known_errors": "This kind of calculation missed its small check against measurements. In Si, r²SCAN binds neutral O 44% and neutral B 90% more strongly than measured, and neutral Au 53% more weakly, though measurements average over sites. A weaker check of sites, mostly against images of nitride alloys, passed with 9 of 10: in eight cases in GaN, AlN and diamond (four from one experiment) r²SCAN puts the solute on the observed side of the core, as its size alone would, and in GaN it picks the dislocation that gathers more Al, but not the one that gathers more Mg. Binding energies in other hosts, and the charge levels, are unchecked. In 15 repeats, a cell with 1.8 times the atoms changed r²SCAN's binding by 0.025 eV (3%) on average, and by up to 0.08 eV (20%) for a charged dopant in GaAs. In 5, a longer line changed it by 0.016 eV (1%) on average. In 29 random cases, two searches from different seeds, one twice as wide and neither with exchanges of atoms, gave main values within 0.05 eV in 25. For a vacancy and an interstitial in SiC they differed by 0.6 and 0.7 eV (19 and 66%). In 6 cases the energy at some charge differed by over 0.1 eV, so the other charges and the levels are less sure. On 67 bindings in 14 semiconductors, r²SCAN in VASP differed by 0.024 eV (2%) on average, and at most by 0.18 eV (43%), for Cu in InP. That leaves out five in which VASP ended in another spin state, and those in which it gave no value. In 58 tests of r²SCAN, PBEsol and RPBE on small cells, these settings gave forces within 0.5% of those at 600 eV with the default cores.", "doubts": ["Some of these results are doubtful; see the notes after them."], "charge": {"at_the_core": 0, "in_the_perfect_crystal": 0}, "binding_energy_eV": {"r²SCAN": 5.52, "HSE06": 5.6, "dielectric-dependent r²SCAN hybrid": 5.62}, "agreement": "All find attraction. They span 0.10 eV, or 2% of their mean size.", "by_charge": {"+2": {"r²SCAN at the core": "not calculated", "r²SCAN in the perfect crystal": "leaves holes in a band"}, "0": {"r²SCAN at the core": "4 C at 1.85–1.93 Å, 0.0 μB", "r²SCAN in the perfect crystal": "4 C at 1.77 Å, 0.0 μB", "binding_eV": {"r²SCAN": 5.52, "HSE06": 5.6}}, "−2": {"r²SCAN at the core": "not calculated", "r²SCAN in the perfect crystal": "leaves electrons in a band"}}, "charge_levels": {"about": "Transitions between the charges that count, in eV above the perfect crystal's valence edge, so with no shallow, hydrogen-like ones. HSE06 has only the charges that r²SCAN makes stable in or near its gap, at the core or in the crystal. The core's are given only within the window in which the clean core stays neutral, as judged by the clean array's bands and by opening a bond to trap two carriers.", "r²SCAN": {"crystal's_gap": 4.38, "in_the_perfect_crystal": "none found", "window": [0.05, 3.5], "at_the_core": "none found", "binding_eV_with_the_Fermi_level_at_the_window's_ends": [5.52, 5.52]}, "HSE06": {"crystal's_gap": 5.29, "in_the_perfect_crystal": "none found", "window": [0.03, 4.49], "at_the_core": "none found", "binding_eV_with_the_Fermi_level_at_the_window's_ends": [5.6, 5.6]}}, "by_place": {"about": "r²SCAN's binding at each unlike place that it relaxed, with the charge 0 there and in the perfect crystal. ", "columns": ["x from the core's middle (Å)", "y", "the clean site's volume (% over the crystal's)", "nearest atoms", "binding (eV)"], "rows": [[0.0, -1.4, 29.4, "4 C at 1.85–1.93 Å", 5.52], [6.4, -4.4, 0.6, "4 C at 1.76–1.78 Å", 0.19, "between the dislocations"], [0.0, 3.2, -14.0, "4 C at 1.71 Å", -4.7]]}, "structures_in_r²SCAN": {"about": "Of the main states. Atoms are given in Å from the guest, with z along the line, and at the core y normal to {001}. The crystal's nearest neighbours are 1.54 Å apart. A Löwdin charge depends on its basis, and suits only a comparison of the two places.", "clean_core": {"period_ang": 2.52, "in_5.03_ang_of_line": {"rings_of_3_4_5_or_7_atoms": {"5": 4, "7": 4}, "atoms_without_their_four_usual_neighbours": {}}, "shortest_and_longest_bonds_ang": {"C–C": [1.44, 1.79]}, "least_and_greatest_bond_angle_deg": [98, 129]}, "at_the_core": {"ang_from_the_core's_middle": 1.4, "side": "away from the extra half-plane (stretched)", "clean_site's_Voronoi_volume_percent_over_the_crystal's": 29.4, "clean_site's_neighbours": {"C": 4}, "electron's_potential_energy_at_the_clean_site_over_the_far_atoms'_eV": -0.71, "nearest_atoms": "4 C at 1.85–1.93 Å", "ang_off_its_site": 0.16, "host_atoms_that_moved_over_0.3_bonds": 0, "Lowdin_charge_e": 0.91, "moment_added_to_the_cell_muB": 0.0, "atoms": ["Ge 0.00 0.00 0.00", "C 0.00 -1.21 1.40", "C 0.00 -1.21 -1.40", "C 1.74 0.83 0.00", "C -1.74 0.83 0.00", "C 0.00 -0.20 2.56", "C 0.00 -0.20 -2.56", "C 1.81 1.65 -1.27", "C 1.81 1.65 1.27", "C -1.81 1.65 1.27", "C -1.81 1.65 -1.27"]}, "in_the_perfect_crystal": {"nearest_atoms": "4 C at 1.77 Å", "ang_off_its_site": 0.0, "host_atoms_that_moved_over_0.3_bonds": 0, "Lowdin_charge_e": 1.05, "moment_added_to_the_cell_muB": 0.0, "relaxation_volume_from_the_cell's_pressure_ang3": 11.0, "atoms": ["Ge 0.00 0.00 0.00", "C 0.84 -0.59 -1.44", "C 0.84 -0.59 1.44", "C -1.67 -0.59 0.00", "C 0.00 1.77 0.00", "C 0.02 -0.01 -2.57", "C 0.02 -0.01 2.57", "C -2.24 -0.01 -1.27", "C -2.24 -0.01 1.27", "C -0.74 2.11 1.27", "C -0.74 2.12 -1.27", "C 1.47 2.11 0.00", "C -1.50 -2.10 0.00", "C 2.23 -0.01 1.30", "C 2.23 -0.01 -1.30", "C 0.75 -2.10 1.30", "C 0.75 -2.10 -1.30"]}}, "notes_on_the_results": {"doubts": ["So whatever happens over about 5 Å from a core may owe more to the cell than to a lone dislocation."]}, "run_times": ["r²SCAN relaxation of the host alone in the dipole's cell, with a search for lower electronic states, in our DFT code (560 atoms): 339 s on 8 vCPUs (AMD EPYC).", "a search of a defect's sites and shapes, with the learned potential PET-MAD, 2 runs (560 to 576 atoms): 395 to 472 s each on 16 vCPUs (AMD EPYC, Intel Xeon).", "r²SCAN relaxation of the defect in the dipole's cell, with a search for lower electronic states, in our DFT code, 3 runs (560 atoms): 14 to 15 s each on one H100.", "relaxations with a learned potential, and not DFT, 6 runs (560 to 576 atoms): 7 to 17 s each on one shared H100.", "HSE06 single point of the defect in the dipole's cell, with a search for lower electronic states, in our DFT code (560 atoms): 22 s on one H100.", "HSE06 single point of the host alone in the dipole's cell, with a search for lower electronic states, in our DFT code (560 atoms): 21 s on one H200.", "r²SCAN relaxation of carriers that the clean core traps, in the dipole's cell, with a search for lower electronic states, in our DFT code, 2 runs (560 atoms): 445 to 2,390 s each on 8 vCPUs (AMD EPYC).", "dielectric-dependent r²SCAN hybrid single point of the defect in the dipole's cell, with a search for lower electronic states, in our DFT code (560 atoms): 27 s on one H100.", "dielectric-dependent r²SCAN hybrid single point of the host alone in the dipole's cell, with a search for lower electronic states, in our DFT code (560 atoms): 33 s on one H200.", "r²SCAN relaxation of the host alone in the perfect supercell, with a search for lower electronic states, in our DFT code (576 atoms): 261 s on 8 vCPUs (AMD EPYC).", "r²SCAN relaxation of the defect in the perfect supercell, with a search for lower electronic states, in our DFT code, 3 runs (576 atoms): 16 to 18 s each on one H100.", "HSE06 single point of the defect in the perfect supercell, with a search for lower electronic states, in our DFT code (576 atoms): 22 s on one H100.", "HSE06 single point of the host alone in the perfect supercell, with a search for lower electronic states, in our DFT code (576 atoms): 25 s on one H200.", "dielectric-dependent r²SCAN hybrid single point of the defect in the perfect supercell, with a search for lower electronic states, in our DFT code (576 atoms): 28 s on one H100.", "dielectric-dependent r²SCAN hybrid single point of the host alone in the perfect supercell, with a search for lower electronic states, in our DFT code (576 atoms): 42 s on one H200."]}